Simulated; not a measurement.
{"formula": "C6H5FN2O4", "space_group": "Pc", "property": "band gap under pressure", "method": {"name": "r²SCAN+rVV10, from cells of slightly less and more volume with the shape and atoms relaxed, at 0 K", "program": "dft", "known_error": "In our tests of r²SCAN on nine mostly stiff crystals without moments, the gap's dE/d ln V was on average 1.0 eV from the measured one and its dE/dP 7 meV per GPa, though a soft crystal's error per GPa can be many times that."}, "notes": ["Its molecules, chains or layers are only weakly bound to one another, so the modulus, and any slope per GPa, is rough.", "The remaining notes are on the crystal's structure and ground state.", "In a crystal of molecules, the gap in r²SCAN+rVV10 was typically 35 to 45% narrower than by G₀W₀ in our tests."], "caution": "Some of these results are doubtful; see the notes after them.", "values": {"gap_slope_with_pressure_meV_per_GPa": null, "gap_slope_with_log_volume_eV": null, "least_direct_gap_slope_with_log_volume_eV": 0.02, "hydrostatic_bulk_modulus_GPa": 7.9}, "structure": {"cell": {"a": 6.574, "b": 5.096, "c": 11.563, "beta": 85.55}, "sites": [["C", "2a", 0, -0.0325, 0], ["C", "2a", 0.0588, 0.2309, 0.5889], ["C", "2a", 0.1339, 0.2333, 0.3196], ["C", "2a", 0.2969, 0.1504, 0.8867], ["C", "2a", 0.4364, 0.0475, 0.2055], ["C", "2a", 0.4365, 0.1496, 0.7951], ["H", "2a", -0.0083, 0.164, 0.0372], ["H", "2a", 0.2678, 0.378, 0.1693], ["H", "2a", 0.2963, 0.3007, 0.9526], ["H", "2a", 0.8474, 0.0818, 0.4759], ["H", "2a", 0.9758, 0.3635, 0.7408], ["O", "2a", 0.1947, 0.3918, 0.5673], ["O", "2a", 0.5503, 0.0635, 0.1175], ["O", "2a", 0.9492, 0.2113, 0.6874], ["O", "2a", 0.9994, 0.4036, 0.3305], ["N", "2a", 0.1447, 0.0341, 0.3987], ["N", "2a", 0.2793, 0.2299, 0.2291], ["F", "2a", 0.5764, 0.3394, 0.7842]], "relaxed_in": "r²SCAN+rVV10", "starting_structure": "a measured one from the Crystallography Open Database"}, "ground_state": {"method": "r²SCAN+rVV10", "program": "dft", "energy_above_hull_meV_per_atom": 210, "band_gap_eV": 3.7, "magnetic_order": "none"}, "notes_on_the_results": {"notes": ["With 2% less and more volume (steps of 0.02 in ln V), and the shape and atoms relaxed, the pressure changes by +0.17 and −0.14 GPa, which is a bulk modulus of 7.9 GPa. Each 1% of volume changes a by 0.72%, b by 0.19% and c by 0.19%, and the angles too.", "The r²SCAN+rVV10 gap changes by −12 meV when squeezed and by +2 meV when stretched. Those make no single slope, as the bottom of the conduction bands moves to another k-point when stretched. The squeezed side alone gives a dE/d ln V of 0.60 eV and the stretched side 0.08, and neither counts as a result.", "The least direct gap changes by 0 meV when squeezed and by 0 meV when stretched, so its dE/d ln V is 0.02 eV and its dE/dP is −2.0 meV per GPa.", "In this method a strain lowers the structure's energy, so it is mechanically unstable, and these results are for it with its symmetry kept.", "A slope of under 1 eV in the volume is within the method's error, so even its sign is unsure.", "The remaining notes are on the crystal's structure and ground state.", "The crystal's relaxation moved far from the starting structure."]}, "run_times": {"this_property": ["r²SCAN+rVV10 relaxation in a fixed cell, 9 runs (36 atoms, 108 k-points): from 16 s (1 step) to 2.1 min (9 steps) on 16 vCPUs (Intel Xeon), summing to 11 min.", "r²SCAN+rVV10 single point with band energies, 3 runs (36 atoms, 24 k-points, bands at 33 k-points): 10 to 36 s each on 16 vCPUs, summing to 57 s.", "Together these used 3.3 vCPU-hours."]}}